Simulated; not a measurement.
{"formula": "ScPdAuAl", "space_group": "F-43m", "property": "Mössbauer parameters", "of": {"nucleus": "197Au"}, "method": {"name": "r²SCAN", "program": "dft", "known_error": "In our tests on ten salts, and no alloy, its splittings missed the measured ones by 0.4 mm/s on average, and by as much where they were small."}, "notes": ["The parameters are for atoms at rest. They are calculated with harder PAW data than usual. Velocities are for the γ ray of 77.3 keV.", "The line was fitted to shifts from −1.47 to +2.45 mm/s, so one outside that range may be further off.", "The values leave out spin–orbit coupling."], "structure": {"cell": {"a": 6.445}, "sites": [["Sc", "4a", 0, 0, 0], ["Pd", "4c", 0.25, 0.25, 0.25], ["Au", "4d", 0.75, 0.75, 0.75], ["Al", "4b", 0.5, 0.5, 0.5]], "relaxed_in": "r²SCAN", "starting_structure": "a calculated one from the Open Quantum Materials Database"}, "values": {"sites": {"Au": {"isomer_shift_mm_per_s": null, "quadrupole_splitting_mm_per_s": 0}}}, "ground_state": {"method": "r²SCAN", "program": "dft", "energy_above_hull_meV_per_atom": 60, "magnetic_order": "none"}, "notes_on_the_results": {"notes": ["At Au the isomer shift comes out as +4.70 mm/s.", "By Löwdin's projections, Au's d orbitals hold 9.56 electrons. These counts move charge from anions to cations, so they compare only between sites with like neighbours, and to about 0.03 electron.", "The isomer shift is against a source in Pt, from the density at the nucleus by a straight line that is fitted to the measured shifts of 12 sites. It misses those by nearly a fifth of their range, so the shift isn't given as a value."]}, "run_times": {"this_property": ["r²SCAN single point with electric field gradients, 2 runs (4 atoms, 800 eV cutoff): 31 s (18×18×18 k-mesh) and 68 s (25×25×25 k-mesh) on 4 vCPUs (AMD EPYC).", "r²SCAN single point (4 atoms, 15×15×15 k-mesh): 14 s on 4 vCPUs (AMD EPYC).", "Together these used 7.5 vCPU-minutes."]}}